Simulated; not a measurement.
{"material": "amorphous Si₅₅B₄₅ oxide", "family": "silicate glasses and oxynitrides", "design": {"base": "Si", "second": "B", "second_percent": 45, "third": null, "third_percent": 0, "fourth": null, "fourth_percent": 0, "nitrogen": 0}, "nominal_atomic_percent": {"B": 16.22, "O": 63.96, "Si": 19.82}, "method": "One cell of this glass, which learned potentials quenched from the melt and DFT then relaxed. One cell's values scatter about the glass's. Springs kept the hot anions from pairing. So fast a quench leaves more disorder than a real glass has, and the composition may really crystallise or unmix. VASP then calculated the cells in r²SCAN+rVV10 at one k-point, without spin. A cell counts as relaxed if no force is over 0.15 eV/Å. A learned potential proposes how the ions follow a strain or a field, and directions in which it slides are pinned. That can leave one cell's modulus a fifth too high. The moduli are Voigt's averages, an upper bound. Neighbours are counted within 1.32 times the cation's usual distance to its three nearest anions, and their means are over the cations. The mean bond length averages each kind of bond's median. The formation energy is from the elements' crystals and molecules, whose runs had their own cutoff and k-meshes, with no correction. The electrons' responses are plain r²SCAN's. The spectrum is of independent electrons on a finer mesh, with the empty bands raised by HSE06's shift. Tauc's line is fitted where α is 30,000 to 200,000 per cm, and no gap is given where it ends well below the cells' lowest transitions. The index is at 633 nm, from ε∞ in a finite field, with that spectrum's dispersion.", "check_against_measurements": {"summary": "Against measurements on dense films and bulk glasses of oxides and oxynitrides, this method's mean error, and its root-mean-square error in a change, were: density 1% low and 5% (45 cases); Young's modulus 18% low and 21% (29 cases); index 1% high and 3% (34 cases); dielectric constant κ 3% low and 37% (76 cases); Tauc gap 13% low and 23% (31 cases, and 1 with no value). Over amorphous materials of all sorts, they were 1% high and 2% for 50 bond lengths, and 1% high and 13% for 53 coordination numbers. No formation energy or thermal conductivity was compared.", "properties": {"density": {"bar": "met", "least_change_taken_as_resolved": "12%"}, "Young's modulus": {"bar": "missed, with an error in a change of 21% (23% among films), against a bar of 11% and 64% for predicting no change", "least_change_taken_as_resolved": "26%"}, "refractive index": {"bar": "missed, with an error in a change of 4.1% among films, against a bar of 3.5% and 19% for predicting no change", "least_change_taken_as_resolved": "7%"}, "dielectric constant κ": {"bar": "missed, with an error in a change of 37% (45% among films), against a bar of 15% and 90% for predicting no change", "least_change_taken_as_resolved": "57%"}, "Tauc gap": {"bar": "missed, with an error in a change of 23%, against a bar of 9% and 39% for predicting no change", "least_change_taken_as_resolved": "26%"}, "mean bond length": {"bar": "missed, with an error in a change of 2.7% among films, against a bar of 2% and 22% for predicting no change", "least_change_taken_as_resolved": "4%"}, "mean coordination number": {"bar": "missed, with an error in a change of 13% (15% among films), against a bar of 10% and 69% for predicting no change", "least_change_taken_as_resolved": "17%"}}}, "atoms_in_the_cell": {"B": 16, "O": 64, "Si": 20}, "density_g_per_cm3": 2.14, "youngs_modulus_gpa": 35.915, "mean_coordination": 3.556, "mean_bond_length_angstrom": 1.522, "formation_energy_ev_per_atom": -2.785, "static_dielectric_constant": 3.702, "refractive_index": 1.479, "tauc_gap_ev": 8.023, "bulk_modulus_gpa": 21.105, "shear_modulus_gpa": 14.763, "electronic_dielectric_constant": 2.166, "hse06_gap_between_levels_at_gamma_ev": 7.418, "failures": [], "structure_from_the_learned_potential": {"cubic_cell_side_angstrom": 11.142, "positions_angstrom": {"B": [[10.22, 5.785, 4.506], [2.71, 4.928, 1.1], [6.141, 4.051, 8.859], [3.318, 8.87, 3.686], [6.931, 2.13, 7.508], [5.03, 7.434, 9.894], [4.706, 9.176, 5.783], [9.517, 6.913, 2.277], [2.906, 8.975, 7.431], [4.544, 5.106, 10.646], [7.779, 5.123, 1.828], [1.455, 4.19, 10.208], [9.156, 3.14, 6.391], [11.016, 0.275, 4.257], [9.29, 1.989, 4.086], [4.333, 1.676, 4.136]], "O": [[3.866, 8.458, 6.616], [0.112, 5.026, 4.973], [0.752, 5.905, 7.325], [9.386, 8.639, 10.472], [9.813, 8.195, 1.925], [6.779, 6.905, 4.71], [0.235, 3.667, 9.887], [9.666, 2.699, 5.187], [10.253, 6.3, 3.251], [9.943, 4.006, 7.095], [3.688, 2.708, 4.742], [11.076, 1.211, 10.67], [3.881, 3.836, 7.102], [2.016, 8.127, 8.017], [7.499, 4.249, 0.808], [8.037, 2.096, 3.532], [0.079, 9.969, 0.642], [9.774, 2.934, 1.02], [5.63, 4.525, 5.166], [2.67, 1.713, 8.327], [10.461, 10.619, 5.24], [6.484, 0.888, 7.177], [6.15, 10.366, 0.154], [2.444, 4.167, 9.259], [10.424, 8.073, 7.962], [2.837, 7.601, 3.804], [7.225, 4.899, 3.054], [4.244, 6.414, 10.326], [1.867, 10.865, 9.998], [0.264, 6.891, 9.757], [3.125, 5.24, 4.934], [5.643, 1.448, 4.455], [8.803, 8.564, 5.073], [6.831, 4.993, 8.161], [6.292, 7.24, 9.426], [4.548, 8.71, 10.0], [3.653, 0.938, 3.226], [9.166, 6.019, 5.362], [3.965, 4.623, 0.646], [4.333, 9.365, 4.483], [7.872, 11.016, 4.72], [4.876, 6.073, 3.162], [7.973, 2.684, 6.845], [2.467, 5.416, 2.345], [5.391, 4.304, 9.967], [7.332, 1.585, 0.598], [8.558, 6.222, 1.575], [6.579, 0.034, 2.507], [2.867, 10.33, 7.629], [8.875, 2.757, 9.983], [1.194, 0.161, 3.966], [5.883, 9.691, 6.223], [1.616, 4.661, 0.327], [7.61, 7.276, 7.127], [8.415, 10.226, 7.04], [8.758, 6.408, 9.304], [6.551, 9.959, 8.786], [6.215, 2.751, 8.484], [1.338, 3.444, 6.851], [4.392, 0.148, 9.559], [1.823, 0.602, 1.371], [2.773, 9.673, 2.733], [8.658, 10.454, 1.046], [10.227, 1.143, 3.548]], "Si": [[0.931, 0.089, 0.114], [4.098, 4.071, 5.51], [6.998, 0.863, 3.809], [7.358, 6.471, 8.503], [2.57, 3.265, 7.892], [3.298, 6.085, 3.556], [10.387, 2.657, 10.647], [5.41, 10.091, 9.908], [2.925, 0.217, 8.883], [9.753, 9.31, 0.751], [2.345, 0.094, 2.819], [0.23, 4.588, 6.547], [6.145, 5.584, 4.034], [0.702, 7.249, 8.191], [8.098, 7.213, 5.594], [6.827, 10.47, 7.296], [9.903, 7.53, 9.447], [8.942, 10.11, 5.512], [7.211, 0.031, 1.036], [8.238, 2.888, 0.376]]}}, "structure_relaxed_by_dft": {"cubic_cell_side_angstrom": 11.092, "positions_angstrom": {"B": [[10.191, 5.755, 4.47], [2.647, 4.904, 1.115], [6.066, 4.012, 8.786], [3.327, 8.855, 3.659], [6.89, 2.084, 7.449], [4.967, 7.376, 9.811], [4.739, 9.092, 5.76], [9.47, 6.853, 2.226], [2.947, 8.905, 7.429], [4.454, 5.058, 10.553], [7.71, 5.091, 1.781], [1.369, 4.187, 10.182], [9.109, 3.125, 6.336], [11.025, 0.308, 4.248], [9.274, 2.01, 3.997], [4.346, 1.72, 4.133]], "O": [[3.902, 8.384, 6.608], [0.134, 4.991, 4.933], [0.782, 5.863, 7.286], [9.361, 8.604, 10.406], [9.751, 8.149, 1.902], [6.775, 6.908, 4.677], [0.14, 3.687, 9.851], [9.585, 2.754, 5.096], [10.19, 6.236, 3.204], [9.9, 3.983, 7.053], [3.689, 2.724, 4.776], [11.012, 1.227, 10.637], [3.867, 3.881, 7.122], [2.05, 8.069, 8.02], [7.372, 4.209, 0.78], [8.031, 2.076, 3.401], [0.09, 9.934, 0.651], [9.643, 2.915, 1.023], [5.617, 4.548, 5.168], [2.693, 1.708, 8.29], [10.462, 10.612, 5.237], [6.439, 0.838, 7.132], [6.108, 10.218, 0.198], [2.372, 4.147, 9.243], [10.399, 8.013, 7.92], [2.801, 7.601, 3.771], [7.179, 4.896, 3.025], [4.151, 6.356, 10.184], [1.861, 10.834, 9.954], [0.279, 6.829, 9.726], [3.108, 5.261, 4.952], [5.662, 1.5, 4.442], [8.786, 8.564, 5.057], [6.773, 4.965, 8.114], [6.259, 7.184, 9.42], [4.488, 8.656, 9.902], [3.679, 1.002, 3.195], [9.162, 6.025, 5.351], [3.896, 4.619, 0.631], [4.348, 9.313, 4.468], [7.89, 11.042, 4.753], [4.84, 6.074, 3.156], [7.961, 2.605, 6.806], [2.429, 5.382, 2.369], [5.295, 4.237, 9.887], [7.202, 1.536, 0.596], [8.519, 6.162, 1.509], [6.561, 11.059, 2.548], [2.91, 10.265, 7.615], [8.756, 2.697, 9.931], [1.258, 0.196, 3.976], [5.935, 9.575, 6.189], [1.536, 4.635, 0.361], [7.581, 7.257, 7.11], [8.431, 10.185, 7.052], [8.723, 6.348, 9.271], [6.541, 9.892, 8.772], [6.146, 2.718, 8.393], [1.336, 3.399, 6.816], [4.398, 0.158, 9.554], [1.823, 0.645, 1.365], [2.812, 9.676, 2.701], [8.623, 10.419, 1.035], [10.24, 1.163, 3.518]], "Si": [[0.928, 0.111, 0.121], [4.088, 4.1, 5.528], [6.995, 0.873, 3.796], [7.32, 6.432, 8.475], [2.557, 3.259, 7.877], [3.261, 6.08, 3.557], [10.27, 2.645, 10.601], [5.385, 10.018, 9.879], [2.941, 0.219, 8.855], [9.715, 9.273, 0.74], [2.379, 0.144, 2.803], [0.242, 4.555, 6.507], [6.12, 5.591, 4.015], [0.733, 7.196, 8.165], [8.085, 7.209, 5.577], [6.829, 10.388, 7.278], [9.871, 7.469, 9.404], [8.949, 10.1, 5.519], [7.148, 11.077, 1.057], [8.11, 2.84, 0.371]]}}, "run_times": ["melt and quench on the learned potential PET-MAD-S 1.6, 6 runs (97 to 100 atoms): 2,860 to 4,270 s each on 4 vCPUs (AMD EPYC, Intel Xeon).", "r²SCAN+rVV10 relaxation in VASP, 6 runs (97 to 100 atoms): 281 to 829 s each on 16 vCPUs (AMD EPYC, Intel Xeon).", "r²SCAN response to a field in VASP, 4 runs (97 to 100 atoms): 679 to 1,193 s each on 16 vCPUs (AMD EPYC, Intel Xeon).", "r²SCAN response to a field in VASP (again, by damped steps, as the Born charges had missed their sum rule), 3 runs (100 atoms): 1,005 to 2,899 s each on 16 vCPUs (AMD EPYC, Intel Xeon).", "r²SCAN+rVV10 force constants in VASP, 4 runs (97 to 100 atoms): 400 to 661 s each on 16 vCPUs (AMD EPYC).", "r²SCAN+rVV10 elastic constants in VASP, 6 runs (97 to 100 atoms): 642 to 1,083 s each on 16 vCPUs (AMD EPYC, Intel Xeon).", "HSE06 levels in VASP, 4 runs (97 to 100 atoms): 73 to 115 s each on 16 vCPUs (AMD EPYC, Intel Xeon).", "r²SCAN optical spectrum in VASP, 4 runs (97 to 100 atoms): 381 to 436 s each on 16 vCPUs (AMD EPYC, Intel Xeon)."]}